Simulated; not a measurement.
{"formula": "CaSO4", "space_group": "Cmcm", "property": "surface energy and band edges", "of": {"face": "(0 1 0)", "termination": "2 O, with CaS at 0.86 Å beneath it as cut"}, "method": {"name": "r²SCAN on a slab, with HSE06 for the band edges that are marked so", "program": "dft", "known_error": "In our tests on ten faces, ionisation energies were on average 0.4 eV off in HSE06 and 0.8 in r²SCAN, and up to 1.1 and 1.7 too low (MgO), and seven faces' affinities 0.3 and 0.4 eV off on average, and up to 0.9 and 1.2; the surface energy is untested."}, "notes": ["The band edges are the crystal's own, and leave out the face's states in the gap.", "The cut parts a slightly buckled plane of atoms, and a face that ends in the whole plane can have very different values.", "The cut breaks 16.3 Ca–O (2.49 to 2.55 Å) bonds per nm², for the two new faces together.", "The slab is bare and stoichiometric. A learned potential (PET-OMat) chose its cut and starting positions, from which r²SCAN relaxed it, with its middle held. A reconstruction may have been missed.", "The remaining notes are on the crystal's structure and ground state.", "The gap in r²SCAN is typically 20 to 30% too narrow, by our tests."], "caution": "Some of these results are doubtful; see the notes after them.", "values": {"surface_energy_J_per_m2": 0.45, "ionisation_energy_eV": 7.67, "electron_affinity_eV": 0.75, "ionisation_energy_hse06_eV": 8.54, "electron_affinity_hse06_eV": 0.45, "gap_at_face_eV": 6.26, "filled_surface_states_above_valence_top_eV": 0.2, "empty_surface_states_below_conduction_bottom_eV": 0.45, "tensile_surface_stress_averaged_over_directions_N_per_m": 1.3, "outer_atoms_move_out_from_slab_middle_A": {"O": -0.05}}, "structure": {"cell": {"a": 7.005, "b": 6.203, "c": 7.011}, "sites": [["Ca", "4c", 0, 0.1495, 0.25], ["S", "4c", 0, 0.6531, 0.25], ["O", "8f", 0, 0.2036, 0.5813], ["O", "8g", 0.1702, 0.512, 0.25]], "relaxed_in": "r²SCAN", "starting_structure": "a measured one from the Crystallography Open Database", "slab": {"atoms": 72, "thickness_A": 18.6, "surface_cell": {"a": 7.01, "b": 7.01, "gamma": 90.0}}}, "ground_state": {"method": "r²SCAN", "program": "dft", "energy_above_hull_meV_per_atom": 0, "magnetic_order": "none"}, "notes_on_the_results": {"notes": ["The lowest of the face's empty states lies only 1.20 eV under the vacuum level, and so may reach well outside the face.", "The gap is wider than any in our tests, so the band edges may be off by more than in those."]}, "run_times": {"this_property": ["The learned potential PET-OMat, first guess at the structure, which DFT may not use (12 atoms): 15 s on 4 vCPUs (Intel Xeon).", "The learned potential PET-OMat, screening and relaxations of candidate slabs, 3 runs (at most 128 atoms): from 55 s (1 face) to 5.3 min (14 faces) on 16 vCPUs (AMD EPYC), summing to 9.1 min.", "r²SCAN relaxation in a fixed cell, 6 runs (cell with vacuum): from 11 s (24 atoms, 16 k-points, 6 steps) to 22 s (72 atoms, 9 k-points, 5 steps) on 16 vCPUs (AMD EPYC), summing to 95 s.", "r²SCAN single point, 9 runs: from 7 s (12 atoms, 84 k-points) to 32 s (36 atoms, 12 k-points, cell with vacuum) on 4 vCPUs (AMD EPYC), summing to 2.7 min.", "r²SCAN single point, 3 runs (cell with vacuum): from 9 s (36 atoms, 25 k-points) to 15 s (72 atoms, 9 k-points) on 16 vCPUs (AMD EPYC), summing to 39 s.", "r²SCAN single point with band energies, 3 runs (cell with vacuum): from 21 s (36 atoms, 25 k-points, bands at 24 k-points) to 44 s (72 atoms, 9 k-points, bands at 16 k-points) on 16 vCPUs (AMD EPYC), summing to 99 s.", "r²SCAN single point with band energies, 2 runs (12 atoms, bands at 1 k-point): 5 s (32 k-points) and 5 s (63 k-points) on 4 vCPUs (AMD EPYC).", "HSE06 single point, 4 runs: from 6 s (12 atoms, 32 k-points) to 35 s (48 atoms, 4 k-points, cell with vacuum) on 16 vCPUs (AMD EPYC), summing to 73 s.", "Together these used 4.0 vCPU-hours.", "These runs were for 3 cuts of its faces together."]}}